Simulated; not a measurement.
{"formula": "YAu2Sn2", "space_group": "P2_1/m", "property": "optical response and colour of a metal", "method": {"name": "r²SCAN", "program": "dft", "known_error": "In our tests on 21 metals, its reflectance near 633 nm missed the measured one by 4 percentage points in the median, but by 19 to 28 in copper, TiN and AuAl₂, and in an earlier test by 38 in VN."}, "notes": ["The spectrum is that of independent particles, without local fields or spin–orbit coupling. The free electrons' damping isn't calculated, but taken as 0.1 eV. The transitions between bands are smeared by 0.1 eV, and their lifetimes, which would smooth peaks and dips, are left out.", "A reflectance is a flat surface's at normal incidence, and the colour is that of its mirror reflection in daylight. They and ε are means over polarisations. The film is free-standing and has that mean ε, and the sunlight is AM1.5G. The sphere is far smaller than the wavelength, and a value for a range is a mean over photon energy.", "r²SCAN puts the filled d bands of Au too high, so any transitions from them begin too low, in a true metal by some tenths of an eV.", "The lowest plasmon is taken as the first energy at which ε₁ rises through zero with an ε₂ under 2, or under 5 if that zero is sharp. The strongest peak of energy loss can lie far higher. Over 8 eV ε₁ often grazes zero, so the plasmon can be many eV wide, and another zero could have counted. Its energy hasn't been tested against measurement."], "structure": {"cell": {"a": 4.668, "b": 4.618, "c": 11.551, "beta": 103.17}, "sites": [["Y", "2e", 0.1544, 0.25, 0.3138], ["Au", "2e", 0.7208, 0.25, 0.4883], ["Au", "2e", 0.7922, 0.25, 0.8445], ["Sn", "2e", 0.2908, 0.25, 0.0218], ["Sn", "2e", 0.3134, 0.25, 0.653]], "relaxed_in": "r²SCAN", "starting_structure": "a calculated one from the Alexandria database"}, "values": {"unscreened_plasma_energy_of_free_electrons_eV": 3.72, "least_unscreened_plasma_energy_over_polarisations_eV": 2.42, "polarisation_of_plasmon_and_onset": "in the direction in which the crystal conducts best", "lowest_plasmon_eV": 12.62, "interband_onset_eV": null, "reflectance_percent": {"450 nm": 59, "550 nm": 61, "633 nm": 60, "650 nm": 60}, "permittivity_at_633_nm": {"ε1": -4.3, "ε2": 23}, "interband_ε2": {"0.5 eV": 81, "0.75 eV": 54, "1 eV": 41, "1.25 eV": 32, "1.5 eV": 29, "2 eV": 23, "3 eV": 13, "5 eV": 6.0}, "plasmonic_quality_−ε1/ε2_at_633_nm": 0.18, "colour_CIELAB": {"L*": 82, "a*": -1, "b*": 1, "C*": 2}, "sunlight_absorbed_by_an_opaque_piece_percent": 37, "daylight_through_a_10_nm_film_percent": 20, "width_of_hyperbolic_range_eV": 0.0, "absorption_of_a_small_sphere_in_water_um2_per_um3": {"400 to 700 nm": 15, "700 to 1350 nm": 4.6}, "mean_interband_ε2_from_800_to_2500_nm": 44}, "ground_state": {"method": "r²SCAN", "program": "dft", "energy_above_hull_meV_per_atom": 113, "magnetic_order": "none"}, "notes_on_the_results": {"notes": ["The free electrons' plasma energy is 3.72 eV (4.9 along b, 3.5 at 16° from a and 2.4 at 29° from c). The plasmon is given for light polarised in the direction in which the crystal conducts best. With the transitions between bands, the lowest plasmon lies at 12.62 eV, where that polarisation's ε₁ rises through zero and ε₂, with the free electrons' part, is 0.80.", "For light polarised in the direction in which the crystal conducts best, the ε₂ of the transitions between bands is already over 1 at 0.3 eV, the lowest energy that is looked at, so no onset is given. A clear window, in which it stays under 1 just above the plasmon, is looked for only where the plasmon lies under 5 eV.", "The absorption of a small sphere of it in water has no strong, clear peak between 0.5 and 5 eV, but rises to 87 μm² per μm³ by 5 eV. The sphere's plasmon needs ε₁ near −3.5 and a small ε₂.", "From 0.3 eV, the lowest energy that is looked at, to 0.94 eV, ε₁ is negative for one polarisation and positive for another, and that is the widest of several such stretches. But to count as hyperbolic it has to be larger in size than ε₂ in both, and no such range is 0.05 eV wide. Within that stretch it comes nearest at 0.40 eV, where ε is −130 + 133i along b and 38 + 82i at 33° from c."]}, "run_times": {"this_property": ["r²SCAN single point with independent-particle optics (10 atoms, 252 k-points, 126-point k-mesh for the optics, 156 bands, k·p interpolation between the k-points): 44 s on 16 vCPUs (Intel Xeon)."]}}